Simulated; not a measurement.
{"formula": "ZrPd5Au6", "space_group": "Immm", "property": "optical response and colour of a metal", "method": {"name": "r²SCAN", "program": "dft", "known_error": "In our tests on 21 metals, its reflectance near 633 nm missed the measured one by 4 percentage points in the median, but by 19 to 28 in copper, TiN and AuAl₂, and in an earlier test by 38 in VN."}, "notes": ["The spectrum is that of independent particles, without local fields or spin–orbit coupling. The free electrons' damping isn't calculated, but taken as 0.1 eV. The transitions between bands are smeared by 0.1 eV, and their lifetimes, which would smooth peaks and dips, are left out.", "A reflectance is a flat surface's at normal incidence, and the colour is that of its mirror reflection in daylight. They and ε are means over polarisations. The film is free-standing and has that mean ε, and the sunlight is AM1.5G. The sphere is far smaller than the wavelength, and a value for a range is a mean over photon energy.", "r²SCAN puts the filled d bands of Au too high, so any transitions from them begin too low, in a true metal by some tenths of an eV.", "The lowest plasmon is taken as the first energy at which ε₁ rises through zero with an ε₂ under 2, or under 5 if that zero is sharp."], "values": {"unscreened_plasma_energy_of_free_electrons_eV": 4.0, "least_unscreened_plasma_energy_over_polarisations_eV": 3.84, "polarisation_of_plasmon_and_onset": "none, as they are those of the mean ε", "lowest_plasmon_eV": null, "interband_onset_eV": null, "reflectance_percent": {"450 nm": 57, "550 nm": 56, "633 nm": 61, "650 nm": 61}, "permittivity_at_633_nm": {"ε1": -5.3, "ε2": 22}, "interband_ε2": {"0.5 eV": 91, "0.75 eV": 47, "1 eV": 34, "1.25 eV": 29, "1.5 eV": 31, "2 eV": 21, "3 eV": 13, "5 eV": 6.1}, "plasmonic_quality_−ε1/ε2_at_633_nm": 0.24, "colour_CIELAB": {"L*": 80, "a*": 2, "b*": 0, "C*": 2}, "sunlight_absorbed_by_an_opaque_piece_percent": 38, "daylight_through_a_10_nm_film_percent": 22, "width_of_hyperbolic_range_eV": 0.0, "absorption_of_a_small_sphere_in_water_um2_per_um3": {"400 to 700 nm": 15, "700 to 1350 nm": 4.7}, "mean_interband_ε2_from_800_to_2500_nm": 41}, "structure": {"cell": {"a": 4.045, "b": 8.026, "c": 12.251}, "sites": [["Zr", "2a", 0, 0, 0], ["Pd", "2d", 0.5, 0, 0.5], ["Pd", "4i", 0, 0, 0.3313], ["Pd", "4j", 0.5, 0, 0.1582], ["Au", "4h", 0, 0.2405, 0.5], ["Au", "8l", 0, 0.2531, 0.1678]], "relaxed_in": "r²SCAN", "starting_structure": "a calculated one from the Alexandria database"}, "ground_state": {"method": "r²SCAN", "program": "dft", "energy_above_hull_meV_per_atom": 44, "magnetic_order": "none"}, "notes_on_the_results": {"notes": ["The free electrons' plasma energy is 4.00 eV (4.2 along a, 3.9 along b and 3.8 along c). The mean ε₁ first rises through zero at 7.23 eV, but with an ε₂ of 3.9 that is too damped to count as a plasmon. With such a loss a zero counts only if its width is under a fifth of its energy, and this one's width is more than that energy. The mean ε has no plasmon up to 24 eV.", "The mean ε₂ of the transitions between bands is already over 1 at 0.3 eV, the lowest energy that is looked at, so no onset is given.", "At 633 nm, depending on the polarisation, it reflects 65% along a, 59% along b and 57% along c, a contrast of 8 points.", "The absorption of a small sphere of it in water has no strong, clear peak between 0.5 and 5 eV, but rises to 79 μm² per μm³ by 5 eV. The sphere's plasmon needs ε₁ near −3.5 and a small ε₂.", "From 6.84 eV to 8 eV, the highest that is looked at, ε₁ is negative for one polarisation and positive for another, and that is the widest of several such stretches. But to count as hyperbolic it has to be larger in size than ε₂ in both, and no such range is 0.05 eV wide. Within that stretch it comes nearest at 7.17 eV, where ε is −0.19 + 3.7i along a, 0.32 + 4.0i along b and −0.30 + 3.8i along c."]}, "run_times": {"this_property": ["r²SCAN single point with independent-particle optics (12 atoms, 288 k-points, 72-point k-mesh for the optics, 200 bands, k·p interpolation between the k-points): 3.9 min on 4 vCPUs (Intel Xeon)."]}}